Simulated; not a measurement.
{"material": "amorphous Si₉₂Al₈ oxide", "family": "silicate glasses and oxynitrides", "design": {"base": "Si", "second": "Al", "second_percent": 8, "third": null, "third_percent": 0, "fourth": null, "fourth_percent": 0, "nitrogen": 0}, "nominal_atomic_percent": {"Al": 2.7, "O": 66.22, "Si": 31.08}, "method": "The learned potential PET-MAD-S 1.6 cooled 6 melts of about 100 atoms (starting temperature 4400 to 4500 K) at 96 to 99 K/ps, with its pressure corrected to DFT's, to 45% of their starting temperature, and then to 300 K in a few ps. r²SCAN+rVV10 then relaxed each glass's atoms and volume at 0 K. Springs kept the hot anions from pairing. So fast a quench leaves more disorder than a real glass has, and the composition may really crystallise or unmix. VASP then calculated the cells in r²SCAN+rVV10 at one k-point, without spin. A cell counts as relaxed if no force is over 0.15 eV/Å. A learned potential proposes how the ions follow a strain or a field, and directions in which it slides are pinned. That can leave one cell's modulus a fifth too high. The moduli are Voigt's averages, an upper bound. Neighbours are counted within 1.32 times the cation's usual distance to its three nearest anions, and their means are over the cations. The mean bond length averages each kind of bond's median. The formation energy is from the elements' crystals and molecules, whose runs had their own cutoff and k-meshes, with no correction. The electrons' responses are plain r²SCAN's. The spectrum is of independent electrons on a finer mesh, with the empty bands raised by HSE06's shift. Tauc's line is fitted where α is 30,000 to 200,000 per cm, and no gap is given where it ends well below the cells' lowest transitions. The index is at 633 nm, from ε∞ in a finite field, with that spectrum's dispersion.", "check_against_measurements": {"summary": "Against measurements on dense films and bulk glasses of oxides and oxynitrides, this method's mean error, and its root-mean-square error in a change, were: density 1% low and 5% (45 cases); Young's modulus 18% low and 21% (29 cases); index 1% high and 3% (34 cases); dielectric constant κ 3% low and 37% (76 cases); Tauc gap 13% low and 23% (31 cases, and 1 with no value). Over amorphous materials of all sorts, they were 1% high and 2% for 50 bond lengths, and 1% high and 13% for 53 coordination numbers. No formation energy or thermal conductivity was compared.", "properties": {"density": {"bar": "met", "least_change_taken_as_resolved": "12%"}, "Young's modulus": {"bar": "missed, with an error in a change of 21% (23% among films), against a bar of 11% and 64% for predicting no change", "least_change_taken_as_resolved": "26%"}, "refractive index": {"bar": "missed, with an error in a change of 4.1% among films, against a bar of 3.5% and 19% for predicting no change", "least_change_taken_as_resolved": "7%"}, "dielectric constant κ": {"bar": "missed, with an error in a change of 37% (45% among films), against a bar of 15% and 90% for predicting no change", "least_change_taken_as_resolved": "45%"}, "Tauc gap": {"bar": "missed, with an error in a change of 23%, against a bar of 9% and 39% for predicting no change", "least_change_taken_as_resolved": "26%"}, "mean bond length": {"bar": "missed, with an error in a change of 2.7% among films, against a bar of 2% and 22% for predicting no change", "least_change_taken_as_resolved": "4%"}, "mean coordination number": {"bar": "missed, with an error in a change of 13% (15% among films), against a bar of 10% and 69% for predicting no change", "least_change_taken_as_resolved": "17%"}}}, "density_g_per_cm3": {"mean": 2.214, "standard_error": 0.038, "cells": 6}, "youngs_modulus_gpa": {"mean": 72.164, "standard_error": 1.767, "cells": 6}, "refractive_index": {"mean": 1.466, "standard_error": 0.012, "cells": 4}, "static_dielectric_constant": {"mean": 3.91, "standard_error": 0.08, "cells": 4}, "tauc_gap_ev": {"mean": 7.589, "standard_error": 0.063, "cells": 4}, "mean_coordination": {"mean": 4.005, "standard_error": 0.005, "cells": 6}, "mean_bond_length_angstrom": {"mean": 1.629, "standard_error": 0.002, "cells": 6}, "formation_energy_ev_per_atom": {"mean": -2.979, "standard_error": 0.005, "cells": 6}, "reuss_lower_bound_on_youngs_modulus_gpa": 66.687, "neighbours": {"Al": {"O": {"number": 4.0, "median_distance_angstrom": 1.735}}, "O": {"Al": {"number": 0.162, "median_distance_angstrom": 1.735}, "Si": {"number": 1.881, "median_distance_angstrom": 1.62}}, "Si": {"O": {"number": 4.005, "median_distance_angstrom": 1.62}}}, "spectrum": {"note": "Near and below the gap it includes the defect states that so fast a quench leaves.", "photon_energy_ev": [6.6, 7.1, 7.6, 8.1, 8.6, 9.1, 9.6, 10.1, 10.6], "epsilon_2": [0.001, 0.003, 0.022, 0.076, 0.169, 0.35, 0.581, 0.818, 1.101]}, "notes_on_the_results": {"remarks": ["HSE06's highest filled and lowest empty levels at Γ, which may be a defect's, lie 7.01, 6.94, 7.06, 6.47 eV apart in the cells. It puts the six levels on each side of the gap 1.13 eV further apart, on average, than r²SCAN does.", "Tauc's line is fitted to the cells' mean r²SCAN spectrum of independent electrons, raised by that much, where α is 30,000 to 200,000 cm⁻¹. α first reaches 10,000 cm⁻¹ at 7.85 eV and 100,000 cm⁻¹ at 9.20 eV.", "The cells' own indices are 1.450, 1.495, 1.442, 1.477, and those cells' mean density is 2.227 g/cm³."]}, "run_times": ["melt and quench on the learned potential PET-MAD-S 1.6 (with VASP's single points, to correct its pressure), 6 runs (98 to 101 atoms): 4,566 to 6,691 s each on 4 vCPUs (AMD EPYC).", "r²SCAN+rVV10 relaxation in VASP, 6 runs (98 to 101 atoms): 237 to 413 s each on 16 vCPUs (AMD EPYC, Intel Xeon).", "r²SCAN response to a field in VASP, 4 runs (98 to 101 atoms): 972 to 2,317 s each on 16 vCPUs (AMD EPYC).", "r²SCAN response to a field in VASP (again, by damped steps, as the Born charges had missed their sum rule), 4 runs (98 to 101 atoms): 1,485 to 3,186 s each on 16 vCPUs (AMD EPYC).", "r²SCAN+rVV10 force constants in VASP, 4 runs (98 to 101 atoms): 339 to 681 s each on 16 vCPUs (AMD EPYC, Intel Xeon).", "r²SCAN+rVV10 elastic constants in VASP, 6 runs (98 to 101 atoms): 630 to 1,342 s each on 16 vCPUs (AMD EPYC, Intel Xeon).", "HSE06 levels in VASP, 4 runs (98 to 101 atoms): 115 to 207 s each on 16 vCPUs (AMD EPYC).", "r²SCAN optical spectrum in VASP, 4 runs (98 to 101 atoms): 418 to 1,076 s each on 16 vCPUs (AMD EPYC)."]}